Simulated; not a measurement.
{"formula": "La4InSnN", "space_group": "Cmcm", "property": "orbital make-up of the electronic states", "method": {"name": "r²SCAN, with Löwdin's projections of the states", "program": "our DFT code", "known_error": "In our tests on 61 crystals, our DFT code and VASP agreed within 0.05 eV on a centre and 1 point on a share nine times in ten, but another choice of orbitals often changes a share by 10 to 60% of itself, and typically moves a centre by 0.1 eV, or by 0.3 for an early metal's d and 0.7 for a metal's p."}, "notes": ["Our DFT code projects the states on free atoms' orbitals, made orthogonal by Löwdin's method, and our own script averages over energy, so counts and shares are approximate.", "A shell's centre is the mean energy of the middle 80% of its filled states, over all its element's atoms, and its marks are the means around their 10% and 90% points. Its count includes its share of the bonds, so a formally empty shell has one too.", "What a shell has below the lowest energy that is counted, as in the 2s bands of N, O and F, is left out, so its count can be short.", "Energies are from the Fermi level, and states are counted down to −12 eV, or −17 for In 5s and Sn 5s. A shell may have gaps between its marks, so its centre is a mean and needn't be a level. Weight in a distant band can pull a mark far out, and the centre too.", "Densities of states are of both spins, and are converged to about 5%, except beside narrow peaks and in dips. Those at the Fermi level are averaged over about 0.1 eV, so beside a steep edge they take in its tail.", "The rest of the states lies in shells that aren't named, such as most elements' outer s, or in no orbital, as between the atoms. Most metals' empty p shells aren't projected on, so their neighbours' counts and shares take in part of that weight.", "The d shell of La is wide enough to take in part of the neighbours' states, so its weight in the filled states and at the Fermi level can be too high.", "The f shell of La is empty in the free atom, so its count is mixed in from other states, and its weight in the filled states and at the Fermi level depends much on the projection.", "These states are calculated without spin–orbit coupling, which would split In 5p and Sn 5p."], "structure": {"cell": {"a": 7.047, "b": 17.24, "c": 7.057}, "sites": [["La", "4c", 0, 0.0771, 0.25], ["La", "4c", 0, 0.4141, 0.25], ["La", "8d", 0.25, 0.25, 0], ["In", "4c", 0, 0.6119, 0.25], ["Sn", "4c", 0, 0.8891, 0.25], ["N", "4c", 0, 0.2672, 0.25]], "relaxed_in": "r²SCAN", "starting_structure": "a calculated one from the Alexandria database"}, "values": {"filled_shells": {"La 5d": {"electrons_per_atom": 1.8, "centre_eV": -1.91, "lower_mark_eV": -4.9, "upper_mark_eV": -0.5}, "La 4f": {"electrons_per_atom": 0.2, "centre_eV": -1.78, "lower_mark_eV": -3.8, "upper_mark_eV": -0.4}, "In 5s": {"electrons_per_atom": 1.2, "centre_eV": -5.18, "lower_mark_eV": -5.5, "upper_mark_eV": -4.2}, "In 5p": {"electrons_per_atom": 2.3, "centre_eV": -1.0, "lower_mark_eV": -2.0, "upper_mark_eV": -0.3}, "Sn 5s": {"electrons_per_atom": 1.4, "centre_eV": -7.0, "lower_mark_eV": -7.3, "upper_mark_eV": -6.5}, "Sn 5p": {"electrons_per_atom": 3.1, "centre_eV": -1.61, "lower_mark_eV": -2.4, "upper_mark_eV": -0.9}, "N 2p": {"electrons_per_atom": 3.9, "centre_eV": -3.13, "lower_mark_eV": -4.0, "upper_mark_eV": -2.0}}, "states_at_the_fermi_level_per_eV_per_atom": 0.47, "mean_states_per_eV_per_atom_in_ranges_from_the_fermi_level": {"−1.5 to 0 eV": 0.72, "−0.3 to 0 eV": 0.29, "0 to 0.3 eV": 0.74, "0 to 1.5 eV": 1.63}, "shares_at_the_fermi_level_percent": {"La 5d": 65, "In 5p": 18, "La 4f": 8, "Sn 5p": 3, "N 2p": 1, "In 5s": 1, "the rest": 5}, "states_at_the_fermi_level_per_eV_per_atom_of_its_element": {"La 5d": 0.53, "La 4f": 0.064, "In 5s": 0.018, "In 5p": 0.6, "Sn 5s": 0.008, "Sn 5p": 0.098, "N 2p": 0.021}}, "ground_state": {"method": "r²SCAN", "program": "our DFT code", "energy_above_hull_meV_per_atom": 65, "magnetic_order": "none"}, "notes_on_the_results": {"notes": ["Within 1.5 eV of the Fermi level the density of states, per eV and atom and averaged over about 0.1 eV, is highest (6.16) at the upper end of that range. Within 1.5 eV of the Fermi level it is lowest (0.25) at −0.20 eV."]}, "run_times": {"this_property": ["Our DFT code, r²SCAN single point with density of states (14 atoms, 180 k-points, 10×10×10 k-mesh for the density of states): 1.8 min on 16 vCPUs (Intel Xeon)."]}}